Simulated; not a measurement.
{"formula": "LaScAl", "space_group": "P4/nmm", "property": "optical response and colour of a metal", "method": {"name": "r²SCAN", "program": "dft", "known_error": "In our tests on 21 metals, its reflectance near 633 nm missed the measured one by 4 percentage points in the median, but by 19 to 28 in copper, TiN and AuAl₂, and in an earlier test by 38 in VN."}, "notes": ["The spectrum is that of independent particles, without local fields or spin–orbit coupling. The free electrons' damping isn't calculated, but taken as 0.1 eV. The transitions between bands are smeared by 0.1 eV, and their lifetimes, which would smooth peaks and dips, are left out.", "A reflectance is a flat surface's at normal incidence, and the colour is that of its mirror reflection in daylight. They and ε are means over polarisations. The film is free-standing and has that mean ε, and the sunlight is AM1.5G. The sphere is far smaller than the wavelength, and a value for a range is a mean over photon energy.", "The lowest plasmon is taken as the first energy at which ε₁ rises through zero with an ε₂ under 2, or under 5 if that zero is sharp. The strongest peak of energy loss can lie far higher. Over 8 eV ε₁ often grazes zero, so the plasmon can be many eV wide, and another zero could have counted. Its energy hasn't been tested against measurement.", "The remaining notes are on the crystal's structure and ground state.", "r²SCAN can give a metal moments that are too large, or that the real one lacks, and can choose the wrong order."], "caution": "The crystal's structure or ground state is in some doubt; see the notes after the results.", "values": {"unscreened_plasma_energy_of_free_electrons_eV": 3.12, "least_unscreened_plasma_energy_over_polarisations_eV": 1.72, "polarisation_of_plasmon_and_onset": "across c", "lowest_plasmon_eV": 12.15, "interband_onset_eV": null, "reflectance_percent": {"450 nm": 53, "550 nm": 57, "633 nm": 58, "650 nm": 58}, "permittivity_at_633_nm": {"ε1": -4.0, "ε2": 20}, "interband_ε2": {"0.5 eV": 42, "0.75 eV": 50, "1 eV": 40, "1.25 eV": 33, "1.5 eV": 25, "2 eV": 19, "3 eV": 12, "5 eV": 5.3}, "plasmonic_quality_−ε1/ε2_at_633_nm": 0.2, "colour_CIELAB": {"L*": 80, "a*": 0, "b*": 3, "C*": 4}, "sunlight_absorbed_by_an_opaque_piece_percent": 41, "daylight_through_a_10_nm_film_percent": 26, "width_of_hyperbolic_range_eV": 0.0, "absorption_of_a_small_sphere_in_water_um2_per_um3": {"400 to 700 nm": 18, "700 to 1350 nm": 5.0}, "mean_interband_ε2_from_800_to_2500_nm": 38}, "structure": {"origin_choice": 2, "cell": {"a": 3.555, "c": 12.624}, "sites": [["La", "2c", 0.25, 0.25, 0.137], ["Sc", "2c", 0.25, 0.25, 0.4234], ["Al", "2c", 0.25, 0.25, 0.6971]], "relaxed_in": "r²SCAN", "starting_structure": "a calculated one from the Alexandria database"}, "ground_state": {"method": "r²SCAN", "program": "dft", "energy_above_hull_meV_per_atom": 82, "magnetic_order": "ferromagnetic", "kind_of_order_is_decided_in_this_method": false}, "notes_on_the_results": {"notes": ["The free electrons' plasma energy is 3.12 eV (3.6 across c and 1.7 along c). The plasmon is given for light polarised across c, where the crystal conducts best. That polarisation's ε₁ first rises through zero at 0.54 eV, but with an ε₂ of 50 that is too damped to count as a plasmon. The lowest zero that is sharp, or has little loss, is the plasmon at 12.15 eV.", "For light polarised across c, the ε₂ of the transitions between bands is already over 1 at 0.3 eV, the lowest energy that is looked at, so no onset is given. A clear window, in which it stays under 1 just above the plasmon, is looked for only where the plasmon lies under 5 eV.", "At 633 nm, depending on the polarisation, it reflects 59% across c and 56% along c, a contrast of 3 points.", "The absorption of a small sphere of it in water has no strong, clear peak between 0.5 and 5 eV, but rises to 81 μm² per μm³ by 5 eV. The sphere's plasmon needs ε₁ near −3.5 and a small ε₂.", "From 5.00 eV to 5.66 eV, ε₁ is negative for one polarisation and positive for another, and that is the widest of several such stretches. But to count as hyperbolic it has to be larger in size than ε₂ in both, and no such range is 0.05 eV wide. Within that stretch it comes nearest at 5.32 eV, where ε is −2.7 + 4.9i across c and 1.8 + 4.7i along c.", "These are the figures of the magnetic order that is given, and can change much with that order. The plasma energy and colour can be far off if the moments are false. Local fields would change ε most for light polarised perpendicular to its layers. r²SCAN misplaces the f levels of La, so the transitions from or to them are unreliable.", "The remaining notes are on the crystal's structure and ground state.", "The magnetic order is undecided, since the lowest states are too close to rank with confidence."]}, "run_times": {"this_property": ["r²SCAN single point with independent-particle optics (6 atoms, 576 k-points, 288-point k-mesh for the optics, 106 bands, k·p interpolation between the k-points, spin-polarised): 2.6 min on 4 vCPUs (Intel Xeon)."]}}